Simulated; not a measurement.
{"formula": "BaSe3", "space_group": "P-42_1m", "property": "quasiparticle band gap", "method": {"name": "G₀W₀ from r²SCAN, without phonons or spin–orbit coupling, but for the values that name the coupling", "program": "dft", "known_error": "In our tests on 44 semiconductors without heavy atoms, none an oxide, G₀W₀ from r²SCAN missed the measured band gap by 0.15 eV on average, and was more often too wide."}, "notes": ["For the gap with spin–orbit coupling, each band edge is moved as the coupling moves it in r²SCAN.", "Excitons absorb light below this gap: by some tens of meV in a covalent semiconductor, by up to several tenths of an eV in an oxide, and by 1 to 4 eV where molecular ions or separate groups, such as NO₂⁻ or VO₄³⁻, hold them.", "The DFT code gives the quasiparticle levels, and our own scripts extrapolate them in plane waves and k-points and interpolate them onto a denser mesh of k-points.", "Coordinates of k are in the reciprocal axes of the conventional cell."], "caution": "The crystal's structure or ground state is in some doubt; see the notes after the results.", "values": {"band_gap_eV": 2.28, "gap_type": "indirect", "valence_top_at": "Γ", "conduction_bottom_at": "near k = (0, 0, 0.14)", "least_direct_gap_eV": 2.37, "least_direct_gap_at": "Γ", "numerical_error_eV": 0.06, "quasiparticle_weight_at_valence_top": 0.76, "quasiparticle_weight_at_conduction_bottom": 0.78, "gap_between_the_same_states_in_r²SCAN_eV": 1.35, "gap_between_the_same_states_with_bare_exchange_eV": 7.5, "band_gap_with_spin_orbit_eV": 2.22, "least_direct_gap_with_spin_orbit_eV": 2.32}, "measured": ["Measured: band gap 1.6 eV (powder, optical absorption edge).", "Measured: smallest direct gap 1.7 eV (powder, optical absorption edge)."], "structure": {"cell": {"a": 7.297, "c": 4.233}, "sites": [["Ba", "2a", 0, 0, 0], ["Se", "2c", 0, 0.5, 0.1713], ["Se", "4e", 0.1917, 0.6917, 0.4848]], "relaxed_in": "r²SCAN+rVV10", "starting_structure": "a measured one from the Crystallography Open Database"}, "ground_state": {"method": "r²SCAN+rVV10", "program": "dft", "energy_above_hull_meV_per_atom": 0, "band_gap_eV": 1.32, "magnetic_order": "none"}, "notes_on_the_results": {"notes": ["G₀W₀ starts from r²SCAN without rVV10, whose gap on this structure is 1.35 eV.", "At their nearest, the two edges' k-points lie 0.21 Å⁻¹ apart.", "On 64 k-points, with the screening and the empty bands cut off at 100 eV, G₀W₀'s gap is an unconverged 2.20 eV. Extrapolating the mesh, from 32 and 64 points, changes that by 0.00 eV. Extrapolating the basis, by runs with harder PAW files and cutoffs of up to 260 eV on a coarser mesh, and by a remainder that is fitted to higher cutoffs in small cells, changes it by +0.08 eV. An edge lies between the mesh's points, where the correction is interpolated. The numerical error is about ±0.06 eV, mostly from the basis.", "The remaining notes are on the crystal's structure and ground state.", "Learned potentials relaxed some other structures of this formula and put them higher, and DFT didn't calculate them, so one may still be lower."]}, "run_times": {"this_property": ["G₀W₀@r²SCAN quasiparticle energies with their ground state (8 atoms, 32 k-points, 570 bands, 100 eV screening cutoff): 66 s on 4 vCPUs (AMD EPYC).", "G₀W₀@r²SCAN quasiparticle energies with their ground state (8 atoms, 64 k-points, 570 bands, 100 eV screening cutoff): 32 s on 16 vCPUs (AMD EPYC).", "G₀W₀@r²SCAN quasiparticle energies with their ground state, 4 runs (8 atoms, 2 k-points): from 8 s (570 bands, 100 eV screening cutoff) to 54 s (2,204 bands, 260 eV screening cutoff) on 4 vCPUs (AMD EPYC), summing to 98 s.", "r²SCAN+rVV10 single point with band energies (8 atoms, 48 k-points, bands at 11 k-points): 20 s on 4 vCPUs (Intel Xeon Platinum 8259CL).", "r²SCAN single point, 2 runs (8 atoms): 6 s (48 k-points) and 14 s (160 k-points) on 4 vCPUs (Intel Xeon 6975P-C).", "r²SCAN single point with band energies, 5 runs (8 atoms, 48 k-points): from 5 s (bands at 2 k-points) to 34 s (bands at 47 k-points) on 4 vCPUs, summing to 61 s.", "r²SCAN+SOC single point with band energies (8 atoms, 48 k-points, with a search for the band edges over many further k-points): 15 s on 16 vCPUs (AMD EPYC).", "r²SCAN+rVV10 single point with band energies (8 atoms, 48 k-points, bands at 2 k-points): 9 s on 4 vCPUs (AMD EPYC).", "Together these used 31 vCPU-minutes."]}}